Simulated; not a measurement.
{"step": "Ir(C2H4)2(acac)* → Ir(CH3C(O)CC(CH3)O)(C2H4)2* + H*", "covered_by": "B*, 4 in the cell, or 2.2 a nm²", "abbreviations": {"acac": "acetylacetonate, C5H7O2"}, "face": "Ir(211)", "about": "Part of a network of reactions for the thermal atomic layer deposition of Ir on itself. The slab was cut from the crystal at rev-vdW-DF2's lattice (a = 3.859 Å), and is 8.5 Å thick, with its lowest 50% of atoms held. It has (111) terraces three atoms wide, between (100) steps. In rev-vdW-DF2's tests of this slab with Cl, CO and an adatom, a finer k-mesh than the energies' moved an energy of adsorption by up to 0.008 eV (0.4%), a wider cell (where the site was the same) by 0.009 eV (0.5%), and more held layers by 0.02 eV (1.2%), where the percentages are of those energies' mean size.", "method": "Plane-wave PAW DFT in our DFT code. rev-vdW-DF2 made the structures and vibrations, from starts that learned potentials proposed, and r²SCAN+rVV10, optB88-vdW and RPBE are single points on those structures. optB88-vdW is close kin to rev-vdW-DF2, so their agreement shows little. RPBE has no dispersion, so it binds large fragments too weakly, to the slab and to each other. A star marks what is adsorbed. Energies are electronic, with no zero-point energy unless they say so. PET-MAD ran with D3 dispersion. The slab is Ir120, with its lowest 60 atoms held, in a cell of 1.82 nm² by 27.5 Å, with a dipole correction. Its k-mesh is 2×2 shifted for structures and 2×2 shifted for energies, which are extrapolated from a Gaussian smearing of 0.2 eV. Each energy had a search for lower electronic states. rev-vdW-DF2's also tested for a magnet, and the other methods have spin only where it found one. In a bond or a structure the slab's atoms are marked (s) and the layer's (l), and z is from the slab's highest atom under the layer alone. Atoms count as bonded within 1.22 times the sum of their covalent radii plus 0.1 Å, and hollows of different stacking aren't told apart. Wavenumbers are with the slab held still, so by the reduced mass the stretch of a bond to one of its atoms is too low, by up to about half where that atom is much the lighter. The layer is held still too, so the stretch of a heavy atom's bond to one of its light atoms can be several times too low. The layer serves as the surface. Its atoms stay near their places in the lowest arrangement found in which all touch the slab, and none of the slab's moves by over about 1.8 Å. Each energy is taken against that layer alone. Whatever the equation names is added to the whole layer. Whether such a layer would form, or last at a process's temperature, isn't tested here. Each reactant and product is at its lowest found, in a cell of its own with the whole layer.", "the_layer_alone_in_rev-vdW-DF2": {"copies_by_their_bonds": {"B to 4 Ir": 4}}, "search": "The learned potential PET-MAD began 18 scans and 40 guesses with the bonds half made, and refined the lowest. DFT tried 2 of its lowest paths, and a lower one may exist. Moves between sites are taken to be faster than the step.", "known_errors": ["Against 15 barriers of small molecules on Ru, Rh, Ir and NiAl, derived from measurements (three are those of functionals that match molecular beams, one of them RPBE), the mean absolute error was 0.41 eV (46% of the mean size) in rev-vdW-DF2, 0.50 (55%) in r²SCAN+rVV10, 0.35 (39%) in optB88-vdW and 0.16 (18%) in RPBE. On average rev-vdW-DF2 put the 7 from the gas 0.56 eV (77%) too low, the 5 splittings on the surface 0.29 eV (31%) too low and the 3 recombinations 0.28 eV (22%) too high. In rev-vdW-DF2, 29 differences between them of over 0.2 eV (0.87 on average) were 58% off, and 86% had the right sign. So rev-vdW-DF2 missed our pass mark (0.2 eV and 25%, with differences under 50% off and 85% right in sign). RPBE met it. Trends between faces are barely tested. No measured case had a halogen, a precursor or a large ligand, or was on Mo or a silicide.", "In all 26 whole reactions that were checked against tabulated enthalpies (of metal halides, carbonyls and RuO₄), all four methods put the way from the gaseous precursor to the film too far uphill, by a mean 1.6 to 1.9 eV a molecule (47% to 57% of the mean size). Their spread doesn't show this error, and how it's shared among the steps is unknown.", "That check is of clean faces. Among spectators only two values were checked, water's binding among O on Ru and CO's barrier to burning among O on Rh (with 0.44 of a layer, against the measured 0.5), and the mean absolute error was 0.18 eV (20% of the mean size) in rev-vdW-DF2, 0.33 (37%) in r²SCAN+rVV10, 0.18 (21%) in optB88-vdW and 0.27 (30%) in RPBE. These are too few for a pass.", "A lower arrangement may exist. A fragment that is no step's reactant has seldom had such a start.", "Of 161 random states and tops on covered faces, a search twice as long from another seed found one lower by over 0.1 eV for 29 (18%), by 1.12 eV at most, and only a higher one for 25. It found one for 1 of the 2 that had none.", "In 14 random cases with no spin in the narrower cells, VASP's r²SCAN+rVV10 gave the saddles' heights over their two ends within 0.008 eV of this program's on average (1.0% of their mean size), and 0.04 eV at worst."], "outcome": "The top is a saddle that was converged on DFT's forces, with a negative curvature along its mode. DFT relaxations from its two sides gave the structures before and after it. Those could stop at 0.05 eV/Å, so either may be a shelf and no true minimum.", "top_above_the_reactants_eV": {"covered": {"rev-vdW-DF2": 0.53, "r²SCAN+rVV10": 0.56, "optB88-vdW": 0.65, "RPBE": 0.81, "range": "0.28 eV, 44% of their mean size (0.12 eV without RPBE)"}, "clean": {"rev-vdW-DF2": 0.83, "r²SCAN+rVV10": 0.93, "optB88-vdW": 0.8, "RPBE": 0.57}}, "top_above_the_free_molecule_eV": {"covered": {"rev-vdW-DF2": -2.6, "r²SCAN+rVV10": -3.16, "optB88-vdW": -2.42, "RPBE": 0.29, "range": "3.45 eV, 163% of their mean size (0.74 eV without RPBE)", "signs": "differ, but only by RPBE's"}, "clean": {"rev-vdW-DF2": -2.37, "r²SCAN+rVV10": -2.98, "optB88-vdW": -2.3, "RPBE": 0.11}}, "rise_of_the_top_from_the_clean_face_eV": {"rev-vdW-DF2": -0.24, "r²SCAN+rVV10": -0.17, "optB88-vdW": -0.12, "RPBE": 0.19, "range": "0.43 eV, 239% of their mean size (0.12 eV without RPBE)", "signs": "differ, but only by RPBE's"}, "rates": {"about": "By transition-state theory, at kT/h over the highest in free energy of the top and the two sides, with no tunnelling, diffusion or count of equivalent paths. Where two fragments meet, a constant is per site, and is to be multiplied by both coverages. The adsorbate's atoms vibrate harmonically on a rigid slab, with imaginary modes and those under 50 cm⁻¹ raised to that, which understates the entropy of what is loosely bound. They leave out the layer's own vibrations and the entropy of its arrangements. The products apart have no energy here, so no rise to them is counted.", "°C": [200, 300, 400], "forward": {"rev-vdW-DF2_zero_point_change_to_the_top_eV": -0.23, "rev-vdW-DF2_prefactor_over_the_top_at_300_°C_per_s": "3.3e+12", "log10_rate_constant_per_s": {"rev-vdW-DF2": [9.2, 9.8, 10.3], "r²SCAN+rVV10": [8.8, 9.5, 10.0], "optB88-vdW": [7.9, 8.8, 9.4], "RPBE": [6.2, 7.4, 8.2], "range": [3.0, 2.4, 2.1], "range_without_RPBE": [1.3, 1.0, 0.9]}}, "from_the_gas": {"about": "Of an ideal gas that is trapped at every collision, and then either leaves or takes this step, on 15 sites a nm².", "collisions_per_site_and_s_at_10_Pa": [4300.0, 3900.0, 3600.0], "log10_chance_per_collision": {"rev-vdW-DF2": [0.0, 0.0, 0.0], "r²SCAN+rVV10": [0.0, 0.0, 0.0], "optB88-vdW": [0.0, 0.0, 0.0], "RPBE": [-8.9, -8.7, -8.5], "range": [8.9, 8.7, 8.5], "range_without_RPBE": [0.0, 0.0, 0.0]}}}, "in_rev-vdW-DF2": {"apart": {"Ir(C2H4)2(acac)*": "Ir to 1 B and 1 Ir; C to 1 Ir (×3); H to 1 Ir; O to 1 Ir"}, "along_the_path": {"before": {"eV_against_the_top_on_the_structures_mesh": -0.27, "parting_C20–H21_Å": 1.14, "bonded": "Ir to 2 Ir; C to 1 Ir (×3); H to 1 Ir; O to 1 B"}, "top": {"eV_against_the_top_on_the_structures_mesh": 0.0, "parting_C20–H21_Å": 1.51, "bonded": "Ir to 2 Ir; C to 1 Ir (×2); H to 1 Ir (×2); O to 1 B; C to 2 Ir"}, "after": {"eV_against_the_top_on_the_structures_mesh": -0.63, "parting_C20–H21_Å": 2.63, "bonded": "Ir to 2 Ir; C to 1 Ir (×2); H to 1 Ir (×2); O to 1 B; C to 2 Ir"}}, "at_the_top": {"bonds_to_the_slab_Å": {"Ir1–Ir(s)": [2.64, 3.01], "C5–Ir(s)": [2.17], "H6–Ir(s)": [1.74], "C18–Ir(s)": [2.1], "O19–B(l)": [1.44], "C20–Ir(s)": [2.15, 2.26], "H21–Ir(s)": [1.68]}, "own_bonds_Å": {"Ir1–C2": 2.08, "Ir1–C5": 2.12, "C2–C5": 1.44, "C5–H6": 1.27, "Ir1–C8": 2.12, "Ir1–C11": 2.11, "C8–C11": 1.44, "C14–C18": 1.52, "Ir1–O19": 2.23, "C18–O19": 1.5, "C18–C20": 1.52, "C20–C22": 1.47, "C22–C23": 1.5, "Ir1–O27": 2.18, "C22–O27": 1.27}, "bader_charge_e": -0.62, "bader_charges_e": {"Ir1": 0.74, "C2": -0.07, "C5": -0.21, "C8": -0.1, "C11": -0.08, "C14": 0.03, "C18": 0.28, "O19": -1.22, "C20": -0.21, "C22": 0.82, "C23": -0.0, "O27": -1.1}, "work_function_eV": {"the_layer_alone": 5.61, "with_it": 4.49}, "wavenumbers_cm-1": "892i 56 74 90 107 114 133 137 157 165 195 199 219 233 236 249 283 289 316 325 405 441 446 475 489 518 524 529 565 638 657 673 707 755 777 793 820 837 886 918 925 965 968 976 997 1002 1013 1046 1052 1114 1152 1164 1175 1191 1230 1281 1331 1339 1364 1394 1412 1415 1419 1433 1439 1461 1754 1857 2781 2903 2933 2975 2984 2992 3017 3022 3037 3044 3060 3081 3111", "structure_Å": "Ir1 0.00 0.00 2.18; C2 -1.04 1.36 3.37; H3 -1.34 0.98 4.35; H4 -0.50 2.31 3.38; C5 -1.86 1.02 2.23; H6 -2.25 2.09 1.68; H7 -2.73 0.37 2.38; C8 0.30 -1.15 3.93; H9 0.17 -0.57 4.85; H10 1.22 -1.73 3.89; C11 -0.85 -1.63 3.21; H12 -0.79 -2.58 2.67; H13 -1.86 -1.42 3.59; C14 3.68 -1.91 2.41; H15 4.78 -1.84 2.37; H16 3.40 -2.97 2.33; H17 3.35 -1.52 3.39; C18 3.05 -1.11 1.28; O19 1.58 -1.37 1.42; C20 3.45 0.36 1.24; H21 4.88 0.41 1.74; C22 2.87 1.38 2.13; C23 3.70 2.49 2.73; H24 4.67 2.64 2.20; H25 3.94 2.19 3.76; H26 3.13 3.42 2.75; O27 1.67 1.36 2.52; Ir(s) -1.54 1.62 0.17; Ir(s) -1.04 -1.03 -0.01; Ir(s) 3.64 -1.46 -0.70; B(l) 0.94 -1.90 0.25; Ir(s) 3.04 1.24 -0.67; Ir(s) 5.43 0.41 0.15"}}, "doubts": ["Some of these results are doubtful; see the notes after them."], "notes_on_the_results": {"doubts": ["On PET-MAD 21 of 112 starts of Ir(C2H4)2(acac)* broke up, so it may split as it lands. Its state is only the lowest that stayed whole.", "On PET-MAD 16 of 112 starts of Ir(C2H4)2(acac)* on the clean face broke up, so it may split as it lands. Its state is only the lowest that stayed whole."]}, "run_times": ["a search for a fragment's layers with the learned potential PET-MAD (163 atoms): 7,019 s on 16 vCPUs (AMD EPYC).", "anneals by molecular dynamics, and relaxations with a learned potential, and not DFT (124 atoms): 29 s on one shared H100.", "relaxations with a learned potential, and not DFT (124 atoms): 1 s on one shared H100.", "rev-vdW-DF2 relaxation of a slab in our DFT code, 4 runs (124 atoms): 175 to 586 s each on 16 vCPUs (AMD EPYC, Intel Xeon).", "rev-vdW-DF2 single point on a slab in our DFT code, with a search for lower electronic states, 4 runs (124 to 151 atoms): 97 to 2,366 s each on 16 vCPUs (AMD EPYC, Intel Xeon).", "a search for a fragment's poses with the learned potential PET-MAD (151 atoms): 2,896 s on 16 vCPUs (Intel Xeon).", "a search for a step's saddles with the learned potential PET-MAD (151 atoms): 2,334 s on 16 vCPUs (AMD EPYC).", "rev-vdW-DF2 search for a saddle and its ends in our DFT code, with the learned potential PET-MAD choosing the steps (151 atoms): 3,885 s on 16 vCPUs (Intel Xeon).", "r²SCAN+rVV10 single point on a slab in our DFT code, with a search for lower electronic states, 2 runs (124 to 151 atoms): 331 to 556 s each on 16 vCPUs (AMD EPYC, Intel Xeon).", "optB88-vdW single point on a slab in our DFT code, with a search for lower electronic states, 2 runs (124 to 151 atoms): 88 to 141 s each on 16 vCPUs (AMD EPYC).", "RPBE single point on a slab in our DFT code, with a search for lower electronic states, 2 runs (124 to 151 atoms): 84 to 227 s each on 16 vCPUs (AMD EPYC, Intel Xeon).", "rev-vdW-DF2 force constants of an adsorbate by finite differences in our DFT code, 5 runs (151 atoms): 1,487 to 3,773 s each on 16 vCPUs (AMD EPYC, Intel Xeon)."]}